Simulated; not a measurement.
{"formula": "IrSi", "space_group": "Pnma", "property": "relaxed structure and ground state", "method": {"name": "r²SCAN-L", "program": "VASP 6.6.1", "in_general": "The crystal is relaxed with density functional theory in VASP, a plane-wave PAW code, using r²SCAN-L, a meta-GGA functional that takes the density's Laplacian in place of the orbitals' kinetic energy, with spin. DFT starts from a learned potential's guess (PET-MAD or PET-OMat) where that lies near the starting structure, and from the starting structure too where the guess goes far. A few collinear magnetic orders are tried wherever a moment survives, and the relaxation keeps the starting symmetry unless such an order lowers it. All this is at 0 K, for perfectly ordered crystals, without zero-point energy, spin–orbit coupling, a Hubbard U or long-range dispersion forces. VASP gives the energies, forces and stresses, and our own optimiser moves the atoms and the cell, with the stress corrected for the finite cutoff. With moments it converges badly in VASP at these settings. In our tests on 16 small magnets a tenth of its runs failed, and only four crystals had a result after four or more hours on 16 CPUs. Four elements that it doesn't take here converged in it to energies that seem too low by over 0.1 eV per atom, and a compound could do the same.", "caveats": ["In our tests this functional took one or more elements, which it isn't run on, to energies that seem too low by over 0.1 eV per atom. A compound could do the same."]}, "values": {"volume_Å3_per_atom": 14.4, "density_g_per_cm3": 12.7, "formation_energy_eV_per_atom": -0.612, "band_gap_eV": 0.0, "magnetic_order": "none"}, "structure": {"cell": {"a": 5.545, "b": 3.33, "c": 6.239}, "sites": [["Ir", "4c", 0.0008, 0.25, 0.2057], ["Si", "4c", 0.181, 0.25, 0.5664]], "relaxed_in": "r²SCAN-L", "starting_structure": "a measured one from the Crystallography Open Database", "before_relaxation": {"space_group": "Pnma", "cell": {"a": 5.558, "b": 3.211, "c": 6.273}, "sites": [["Ir", "4c", 0.005, 0.25, 0.2], ["Si", "4c", 0.19, 0.25, 0.57]]}}, "measured": ["Measured at an unlisted temperature: a = 5.558 Å, b = 3.211 Å and c = 6.273 Å (Korst et al., Journal of Physical Chemistry 61, 1541, 1957; COD 1527672). The relaxed volume is 2.9% larger. In the measured cell, the relaxed fractional coordinates put every atom within 0.06 Å of its measured place."], "notes_on_the_results": {"notes": ["Relaxed IrSi: space group Pnma, 8 atoms in the primitive cell, 14.40 Å³ per atom, 12.70 g/cm³", "Neighbours: Ir has 6 Si at 2.41 to 2.58 Å and 4 Ir (2 at 2.83 and 2 at 3.06 Å). Si has 6 Ir at 2.41 to 2.58 Å and 2 Si at 2.74 Å.", "Formation energy: −0.612 eV per atom, from fcc Ir (space group Fm-3m) and Si (space group Fd-3m).", "Magnetism: no moments. No lower state came from starting with parallel spins.", "Band gap (r²SCAN-L): none, so it is a metal. The density of states at the Fermi level, averaged over about 0.1 eV, is 0.47 per eV per atom."]}, "run_times": {"this_calculation": ["VASP, r²SCAN-L single point, 3 runs (8 atoms, light settings): from 1.8 min (54 k-points, spin-polarised) to 2.5 min (224 k-points, spin-polarised) on 4 vCPUs, summing to 6.5 min.", "VASP, r²SCAN-L single point (8 atoms, 420 k-points): 1.8 min on 16 vCPUs (AMD EPYC).", "The learned potential PET-OMat, finite-difference Hessian to precondition DFT's relaxation, 2 runs (8 atoms): 13 to 14 s each on 4 vCPUs.", "VASP, r²SCAN-L relaxation, 2 runs (8 atoms): 2.5 min (420 k-points, 3 steps) and 5.1 min (168 k-points, 7 steps) on 16 vCPUs.", "VASP, r²SCAN-L single point with band energies (8 atoms, 400 k-points, bands at 198 k-points): 3.7 min on 16 vCPUs (AMD EPYC).", "Together these used 4.0 vCPU-hours."]}}